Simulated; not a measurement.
{"series": "Core levels after adsorption of B2H6 on the metals, nitrides and oxides that meet in selective deposition", "what_changes": "the surface", "about": "These values are gathered from the members' own records, and the series may have further members that aren't given here. A pair of members is compared in the methods that have both. The methods disagree on it if two put it in opposite orders, each by more than any stated margin, and it's otherwise too close to tell if one is within that margin. Signs are counted likewise. A percentage is null where the mean size is within the margin. Agreement between methods doesn't show that they're right.", "quantities": [{"quantity": "B 1s binding energy from the Fermi level, in eV", "methods_and_checks": ["Plane-wave PAW DFT in VASP 6.6.1, as the difference of total energies with and without a core hole, corrected on a surface for the hole's periodic images. Each functional takes the same structure, which r²SCAN+rVV10 in our DFT code relaxed, mostly from a learned potential's proposal. Each element's binding energies are tied to one measured line, so the functionals' agreement on their size shows little, and it's their changes between members that test them. The runs have a frozen core, and on our test molecules r²SCAN's 2p shifts of Al, Si, P and S were on average 6 to 7% larger than all-electron PySCF's, by up to 0.6 eV, and some metals' were off by as large a share or more. A small shift whose initial- and final-state parts nearly cancel can be off by a larger one. A member with unlike atoms of an element gives the sort that its note names. Unless the quantity names an element, that atom can be of another element from one member to the next, as the one that binds comes first. Outside metals each face has its own zero, its vacuum level, so a change of binding energy between faces includes that of their potentials, and spectra wouldn't show it as it stands. Members can differ in their site and coverage, and their own records have the known errors."], "members": [{"member": "Ru(0001), with a quarter layer of O in hcp hollows (2×2)", "note": "1s of B in B2H6, bonded to 4 H and B, and to Ru of the surface; its sort is unchecked against measurements", "r²SCAN": 189.78, "RPBE": 190.07, "PBEsol": 189.9}, {"member": "Mo(110), with half a layer of O in threefold hollows (2×1)", "note": "1s of B in B2H6, bonded to 4 H and B; the mean of 1 at 189.88 and 1 at 190.03 in r²SCAN; its sort is unchecked against measurements", "r²SCAN": 189.96, "RPBE": 190.2, "PBEsol": 189.99}, {"member": "bare W(110)", "note": "1s of B in B2H6, bonded to 4 H and B, and to 2 W of the surface; its own record has a doubt; its sort is unchecked against measurements", "r²SCAN": 190.37, "RPBE": 190.71, "PBEsol": 190.61}], "agreement": {"margin": 0.1, "all methods": {"on_each_member's_sign": {"agree": 3, "disagree": 0}, "on_each_pair's_order": {"agree": 2, "disagree": 0, "too_close_to_tell": 1}}, "RPBE against r²SCAN": {"on_each_member's_sign": {"agree": 3, "disagree": 0}, "on_each_pair's_order": {"agree": 3, "disagree": 0}, "mean_difference": 0.29, "mean_absolute_difference_as_percent_of_the_mean_size": 0.2, "mean_absolute_difference_in_changes_between_members_as_percent_of_their_mean_size": 16.9}, "PBEsol against r²SCAN": {"on_each_member's_sign": {"agree": 3, "disagree": 0}, "on_each_pair's_order": {"agree": 2, "disagree": 0, "too_close_to_tell": 1}, "mean_difference": 0.13, "mean_absolute_difference_as_percent_of_the_mean_size": 0.1, "mean_absolute_difference_in_changes_between_members_as_percent_of_their_mean_size": 35.6}}}, {"quantity": "shift from free B2H6's B bonded to 4 H and B, in eV", "methods_and_checks": ["Plane-wave PAW DFT in VASP 6.6.1, as the difference of total energies with and without a core hole, corrected on a surface for the hole's periodic images. Each functional takes the same structure, which r²SCAN+rVV10 in our DFT code relaxed, mostly from a learned potential's proposal. Each element's binding energies are tied to one measured line, so the functionals' agreement on their size shows little, and it's their changes between members that test them. The runs have a frozen core, and on our test molecules r²SCAN's 2p shifts of Al, Si, P and S were on average 6 to 7% larger than all-electron PySCF's, by up to 0.6 eV, and some metals' were off by as large a share or more. A small shift whose initial- and final-state parts nearly cancel can be off by a larger one. A member with unlike atoms of an element gives the sort that its note names. Unless the quantity names an element, that atom can be of another element from one member to the next, as the one that binds comes first. Outside metals each face has its own zero, its vacuum level, so a change of binding energy between faces includes that of their potentials, and spectra wouldn't show it as it stands. Members can differ in their site and coverage, and their own records have the known errors."], "members": [{"member": "Ru(0001), with a quarter layer of O in hcp hollows (2×2)", "note": "1s of B in B2H6, bonded to 4 H and B, and to Ru of the surface; counted from free B2H6's B bonded to 4 H and B; its sort is unchecked against measurements", "r²SCAN": -1.81, "RPBE": -2.01, "PBEsol": -1.81}, {"member": "Mo(110), with half a layer of O in threefold hollows (2×1)", "note": "1s of B in B2H6, bonded to 4 H and B; the mean of 1 at -1.82 and 1 at -1.67 in r²SCAN; counted from free B2H6's B bonded to 4 H and B; its sort is unchecked against measurements", "r²SCAN": -1.75, "RPBE": -2.0, "PBEsol": -1.86}, {"member": "bare W(110)", "note": "1s of B in B2H6, bonded to 4 H and B, and to 2 W of the surface; counted from free B2H6's B bonded to 4 H and B; its own record has a doubt; its sort is unchecked against measurements", "r²SCAN": -1.51, "RPBE": -1.71, "PBEsol": -1.49}, {"member": "hydroxylated monoclinic HfO₂(-111), with 2.3 terminal OH and 2.3 bridging OH per nm²", "note": "1s of B in B2H6, bonded to 4 H and B; counted from free B2H6's B bonded to 4 H and B; its sort is unchecked against measurements", "r²SCAN": -1.23, "HSE06": -1.16, "PBEsol": -1.36}], "agreement": {"margin": 0.1, "all methods": {"on_each_member's_sign": {"agree": 4, "disagree": 0}, "on_each_pair's_order": {"agree": 5, "disagree": 0, "too_close_to_tell": 1}}, "PBEsol against r²SCAN": {"on_each_member's_sign": {"agree": 4, "disagree": 0}, "on_each_pair's_order": {"agree": 5, "disagree": 0, "too_close_to_tell": 1}, "mean_difference": -0.055, "mean_absolute_difference_as_percent_of_the_mean_size": 4.1, "mean_absolute_difference_in_changes_between_members_as_percent_of_their_mean_size": 28.3}, "RPBE against r²SCAN": {"on_each_member's_sign": {"agree": 3, "disagree": 0}, "on_each_pair's_order": {"agree": 2, "disagree": 0, "too_close_to_tell": 1}, "mean_difference": -0.217, "mean_absolute_difference_as_percent_of_the_mean_size": 12.8, "mean_absolute_difference_in_changes_between_members_as_percent_of_their_mean_size": 16.7}}}, {"quantity": "shift from the substrate's own line, of a surface atom that the species has changed, in eV", "methods_and_checks": ["Plane-wave PAW DFT in VASP 6.6.1, as the difference of total energies with and without a core hole, corrected on a surface for the hole's periodic images. Each functional takes the same structure, which r²SCAN+rVV10 in our DFT code relaxed, mostly from a learned potential's proposal. Each element's binding energies are tied to one measured line, so the functionals' agreement on their size shows little, and it's their changes between members that test them. The runs have a frozen core, and on our test molecules r²SCAN's 2p shifts of Al, Si, P and S were on average 6 to 7% larger than all-electron PySCF's, by up to 0.6 eV, and some metals' were off by as large a share or more. A small shift whose initial- and final-state parts nearly cancel can be off by a larger one. A member with unlike atoms of an element gives the sort that its note names. Unless the quantity names an element, that atom can be of another element from one member to the next, as the one that binds comes first. Outside metals each face has its own zero, its vacuum level, so a change of binding energy between faces includes that of their potentials, and spectra wouldn't show it as it stands. Members can differ in their site and coverage, and their own records have the known errors."], "members": [{"member": "Ru(0001), with a quarter layer of O in hcp hollows (2×2)", "note": "3d5/2 of surface Ru bonded to H and 9 Ru, and to B of the species; its sort is unchecked against measurements", "r²SCAN": -0.37, "RPBE": -0.34, "PBEsol": -0.32}, {"member": "Mo(110), with half a layer of O in threefold hollows (2×1)", "note": "3d5/2 of surface Mo bonded to O, H and 10 Mo; its sort is unchecked against measurements", "r²SCAN": 0.15, "RPBE": 0.11, "PBEsol": 0.11}, {"member": "bare W(110)", "note": "4f7/2 of surface W bonded to H and 10 W, and to B of the species; its own record has a doubt; its sort is unchecked against measurements", "r²SCAN": -0.31, "RPBE": -0.29, "PBEsol": -0.3}, {"member": "hydroxylated monoclinic HfO₂(-111), with 2.3 terminal OH and 2.3 bridging OH per nm²", "note": "4f7/2 of surface Hf bonded to 6 O and H; its sort is unchecked against measurements", "r²SCAN": 0.18, "HSE06": 0.2, "PBEsol": 0.17}], "agreement": {"margin": 0.1, "all methods": {"on_each_member's_sign": {"agree": 4, "disagree": 0}, "on_each_pair's_order": {"agree": 4, "disagree": 0, "too_close_to_tell": 2}}, "PBEsol against r²SCAN": {"on_each_member's_sign": {"agree": 4, "disagree": 0}, "on_each_pair's_order": {"agree": 4, "disagree": 0, "too_close_to_tell": 2}, "mean_difference": 0.0025, "mean_absolute_difference_as_percent_of_the_mean_size": 10.9, "mean_absolute_difference_in_changes_between_members_as_percent_of_their_mean_size": 13.7}, "RPBE against r²SCAN": {"on_each_member's_sign": {"agree": 3, "disagree": 0}, "on_each_pair's_order": {"agree": 2, "disagree": 0, "too_close_to_tell": 1}, "mean_difference": 0.00333, "mean_absolute_difference_as_percent_of_the_mean_size": 10.8, "mean_absolute_difference_in_changes_between_members_as_percent_of_their_mean_size": 13.5}}}]}